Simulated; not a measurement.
{"formula": "TmMo6S8", "space_group": "R-3", "property": "optical response and colour of a metal", "method": {"name": "r²SCAN", "program": "our DFT code", "known_error": "In our tests on 21 metals, its reflectance near 633 nm missed the measured one by 4 percentage points in the median, but by 19 to 28 in copper, TiN and AuAl₂, and in an earlier test by 38 in VN."}, "notes": ["The spectrum is that of independent particles, without local fields or spin–orbit coupling. The free electrons' damping isn't calculated, but taken as 0.1 eV. The transitions between bands are smeared by 0.1 eV, and their lifetimes, which would smooth peaks and dips, are left out.", "A reflectance is a flat surface's at normal incidence, and the colour is that of its mirror reflection in daylight. They and ε are means over polarisations. The film is free-standing and has that mean ε, and the sunlight is AM1.5G. The sphere is far smaller than the wavelength, and a value for a range is a mean over photon energy. The dip is the lowest clear local minimum from 390 to 750 nm, and its place is only rough.", "The 4f electrons of Tm are held in the core, so every transition from or to them is missing.", "The lowest plasmon is taken as the first energy at which ε₁ rises through zero with an ε₂ under 2, or under 5 if that zero is sharp. The strongest peak of energy loss can lie far higher. Over 8 eV ε₁ often grazes zero, so the plasmon can be many eV wide, and another zero could have counted. Its energy hasn't been tested against measurement.", "The remaining notes are on the crystal's structure and ground state.", "Tm is calculated as trivalent, with its 4f electrons held in the core, so their moment and levels are left out. Its PAW file is pslibrary's, regenerated with an added f projector that was set by agreement with VASP."], "structure": {"cell": {"a": 9.117, "c": 11.253}, "sites": [["Tm", "3a", 0, 0, 0], ["Mo", "18f", 0.0186, 0.1761, 0.4018], ["S", "6c", 0, 0, 0.2364], ["S", "18f", 0.0034, 0.6213, 0.7486]], "relaxed_in": "r²SCAN", "starting_structure": "a calculated one from the Materials Project"}, "values": {"unscreened_plasma_energy_of_free_electrons_eV": 1.49, "least_unscreened_plasma_energy_over_polarisations_eV": 0.98, "polarisation_of_plasmon_and_onset": "along c", "lowest_plasmon_eV": 21.86, "interband_onset_eV": null, "reflectance_percent": {"450 nm": 39, "550 nm": 47, "633 nm": 47, "650 nm": 46}, "permittivity_at_633_nm": {"ε1": 23, "ε2": 13}, "dip_in_reflectance": {"wavelength_nm": 460, "reflectance_percent": 39}, "interband_ε2": {"0.5 eV": 7.9, "0.75 eV": 3.2, "1 eV": 2.0, "1.25 eV": 1.7, "1.5 eV": 4.1, "2 eV": 15, "3 eV": 14, "5 eV": 12}, "colour_CIELAB": {"L*": 74, "a*": -1, "b*": 7, "C*": 7}, "sunlight_absorbed_by_an_opaque_piece_percent": 60, "daylight_through_a_10_nm_film_percent": 24, "width_of_hyperbolic_range_eV": 0.0, "absorption_of_a_small_sphere_in_water_um2_per_um3": {"400 to 700 nm": 8.1, "700 to 1350 nm": 1.1}, "mean_interband_ε2_from_800_to_2500_nm": 2.9}, "ground_state": {"method": "r²SCAN", "program": "our DFT code", "energy_above_hull_meV_per_atom": 0, "magnetic_order_without_4f_moments": "none"}, "notes_on_the_results": {"notes": ["The free electrons' plasma energy is 1.49 eV (1.0 across c and 2.2 along c). The plasmon is given for light polarised along c, where the crystal conducts best. That polarisation's ε₁ first rises through zero at 0.55 eV, but with an ε₂ of 5.1 that is too damped to count as a plasmon. The lowest zero that is sharp, or has little loss, is the plasmon at 21.86 eV.", "Up to 8 eV, the mean ε₂ of the transitions between bands has local peaks of 18 at 2.2 eV and 15 at 3.6 eV. For light polarised along c, the ε₂ of the transitions between bands is already over 1 at 0.3 eV, the lowest energy that is looked at, so no onset is given. A clear window, in which it stays under 1 just above the plasmon, is looked for only where the plasmon lies under 5 eV.", "At 633 nm, depending on the polarisation, it reflects 48% across c and 43% along c, a contrast of 5 points.", "Between 0.5 and 5 eV, a small sphere of it in water absorbs with its most prominent peak at 0.52 eV, where its cross-section for each volume is 5.4 μm² per μm³ and ε is −1.9 + 5.7i for the polarisation that absorbs most. By 5 eV that cross-section has risen further, to 37. The sphere's plasmon needs ε₁ near −3.5 and a small ε₂.", "From 4.92 eV to 5.69 eV, ε₁ is negative for one polarisation and positive for another, and that is the widest of several such stretches. But to count as hyperbolic it has to be larger in size than ε₂ in both, and no such range is 0.05 eV wide. Within that stretch it comes nearest at 5.28 eV, where ε is 1.4 + 12i across c and −1.4 + 12i along c.", "The remaining notes are on the crystal's structure and ground state.", "The ground state's Fermi level lies about 0.2 eV below a gap of about 1.1 eV, with 1 hole between them for every 15 atoms."]}, "run_times": {"this_property": ["Our DFT code, r²SCAN single point with independent-particle optics (15 atoms, 250 k-points, 114 empty bands): 71 min on 16 vCPUs (AMD EPYC)."]}}